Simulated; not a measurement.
{"formula": "Hf2NbC3", "space_group": "P-3m1", "property": "surface energy and work function", "of": {"face": "(0 0 0 1)", "termination": "half a plane of Nb, with C at 1.28 Å beneath it as cut"}, "method": {"name": "r²SCAN on a slab", "program": "dft", "known_error": "In our r²SCAN tests, work functions were 0.2 eV too low on average and up to 0.7 (37 faces of 16 crystals), and five elements' mean surface energies within 21% of measurement; compounds' are untested."}, "notes": ["The surface stress is rough: in our test on one face of a metal, it went from 0.8 to 1.9 N/m with the mesh and the thickness.", "The cut leaves half of one plane on each side, and a face that ends in a whole plane can have very different values.", "The cut breaks 33.0 Hf–Nb (3.23 Å), 33.0 Nb–C (2.26 Å) and 22.0 Nb–Nb (3.24 Å) bonds per nm², for the two new faces together.", "The slab is bare and stoichiometric. A learned potential (PET-OMat) chose its cut and starting positions, from which r²SCAN relaxed it. A reconstruction may have been missed, and no other thickness was tried.", "The values leave out spin–orbit coupling."], "structure": {"cell": {"a": 3.24, "c": 7.945}, "sites": [["Hf", "2d", "1/3", "2/3", 0.3312], ["Nb", "1a", 0, 0, 0], ["C", "1b", 0, 0, 0.5], ["C", "2d", "1/3", "2/3", 0.8394]], "relaxed_in": "r²SCAN", "starting_structure": "a calculated one from the Open Quantum Materials Database", "slab": {"atoms": 24, "thickness_A": 15.9, "surface_cell": {"a": 3.24, "b": 5.61, "gamma": 90.0}}}, "values": {"surface_energy_J_per_m2": 4.0, "work_function_eV": 3.02, "tensile_surface_stress_averaged_over_directions_N_per_m": -2.0, "outer_atoms_move_out_from_slab_middle_A": {"Nb": -0.29}}, "ground_state": {"method": "r²SCAN", "program": "dft", "energy_above_hull_meV_per_atom": 0, "magnetic_order": "none"}, "run_times": {"this_property": ["The learned potential PET-OMat, first guess at the structure, which DFT may not use (6 atoms): 8 s on 4 vCPUs (Intel Xeon).", "The learned potential PET-OMat, screening and relaxations of candidate slabs, 3 runs (at most 112 atoms): from 40 s (1 face) to 2.4 min (14 faces) on 16 vCPUs (AMD EPYC), summing to 3.9 min.", "r²SCAN relaxation in a fixed cell (30 atoms, 48 k-points, cell with vacuum, 6 steps): 1.7 min on 4 vCPUs (Intel Xeon 6975P-C).", "r²SCAN single point (30 atoms, 102 k-points, cell with vacuum): 4 s on one H100 GPU.", "r²SCAN single point (6 atoms, 2,958 k-points): 2.1 min on 4 vCPUs (Intel Xeon).", "r²SCAN relaxation in a fixed cell, 3 runs (cell with vacuum): from 27 s (24 atoms, 84 k-points, 5 steps) to 1.9 min (30 atoms, 60 k-points, 6 steps) on 16 vCPUs (AMD EPYC), summing to 3.9 min.", "r²SCAN single point, 5 runs: from 29 s (24 atoms, 170 k-points, cell with vacuum) to 1.9 min (60 atoms, 63 k-points, cell with vacuum) on 16 vCPUs (AMD EPYC), summing to 5.2 min.", "r²SCAN single point (6 atoms, 2,975 k-points): 74 s on 4 vCPUs (AMD EPYC).", "Together these used 3.8 vCPU-hours and 4 s of an H100.", "These runs were for 4 cuts of its faces together."]}}